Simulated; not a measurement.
{"formula": "Rb4Zn7As7", "space_group": "Cmcm", "property": "optical response and colour of a metal", "method": {"name": "r²SCAN+rVV10", "program": "dft", "known_error": "In our tests on 21 metals, its reflectance near 633 nm missed the measured one by 4 percentage points in the median, but by 19 to 28 in copper, TiN and AuAl₂, and in an earlier test by 38 in VN."}, "notes": ["The spectrum is that of independent particles, without local fields or spin–orbit coupling. The free electrons' damping isn't calculated, but taken as 0.1 eV. The transitions between bands are smeared by 0.1 eV, and their lifetimes, which would smooth peaks and dips, are left out.", "A reflectance is a flat surface's at normal incidence, and the colour is that of its mirror reflection in daylight. They and ε are means over polarisations. The film is free-standing and has that mean ε, and the sunlight is AM1.5G. The sphere is far smaller than the wavelength, and a value for a range is a mean over photon energy.", "The lowest plasmon is taken as the first energy at which ε₁ rises through zero with an ε₂ under 2, or under 5 if that zero is sharp. The strongest peak of energy loss can lie far higher. Over 8 eV ε₁ often grazes zero, so the plasmon can be many eV wide, and another zero could have counted. Its energy hasn't been tested against measurement."], "caution": "Some of these results are doubtful; see the notes after them.", "structure": {"cell": {"a": 4.074, "b": 24.891, "c": 17.58}, "sites": [["Rb", "4a", 0, 0, 0], ["Rb", "4c", 0, 0.2806, 0.25], ["Rb", "8f", 0, 0.1374, 0.1168], ["Zn", "4c", 0, 0.9873, 0.25], ["Zn", "8f", 0, 0.1519, 0.5999], ["Zn", "8f", 0, 0.2817, 0.034], ["Zn", "8f", 0, 0.4247, 0.1644], ["As", "4c", 0, 0.8879, 0.25], ["As", "8f", 0, 0.2528, 0.6048], ["As", "8f", 0, 0.3873, 0.0373], ["As", "8f", 0, 0.4728, 0.679]], "relaxed_in": "r²SCAN+rVV10", "starting_structure": "a measured one from the Crystallography Open Database"}, "values": {"unscreened_plasma_energy_of_free_electrons_eV": 1.89, "least_unscreened_plasma_energy_over_polarisations_eV": 0.13, "polarisation_of_plasmon_and_onset": "along a", "lowest_plasmon_eV": 11.75, "interband_onset_eV": null, "reflectance_percent": {"450 nm": 33, "550 nm": 29, "633 nm": 28, "650 nm": 28}, "permittivity_at_633_nm": {"ε1": 10, "ε2": 3.3}, "interband_ε2": {"0.5 eV": 4.0, "0.75 eV": 1.3, "1 eV": 0.96, "1.25 eV": 0.72, "1.5 eV": 0.81, "2 eV": 3.4, "3 eV": 7.6, "5 eV": 11}, "colour_CIELAB": {"L*": 61, "a*": -1, "b*": -5, "C*": 5}, "sunlight_absorbed_by_an_opaque_piece_percent": 70, "daylight_through_a_10_nm_film_percent": 58, "width_of_hyperbolic_range_eV": 0.68, "absorption_of_a_small_sphere_in_water_um2_per_um3": {"400 to 700 nm": 4.9, "700 to 1350 nm": 4.4}, "mean_interband_ε2_from_800_to_2500_nm": 1.2}, "ground_state": {"method": "r²SCAN+rVV10", "program": "dft", "energy_above_hull_meV_per_atom": 12, "magnetic_order": "none"}, "notes_on_the_results": {"notes": ["The free electrons' plasma energy is 1.89 eV (3.2 along a, 0.1 along b and 0.5 along c). The plasmon is given for light polarised along a, where the crystal conducts best. That polarisation's ε₁ first rises through zero at 1.15 eV, but with an ε₂ of 2.3 that is too damped to count as a plasmon. With such a loss a zero counts only if its width is under a fifth of its energy, and this one's width is 0.30 eV, which depends on the assumed damping. The lowest zero that is sharp, or has little loss, is the plasmon at 11.75 eV.", "Up to 8 eV, the mean ε₂ of the transitions between bands has local peaks of 4.3 at 0.4 eV and 14 at 3.7 eV. For light polarised along a, the ε₂ of the transitions between bands is already over 1 at 0.3 eV, the lowest energy that is looked at, so no onset is given. A clear window, in which it stays under 1 just above the plasmon, is looked for only where the plasmon lies under 5 eV.", "At 633 nm, by axis, ε is 6.2 + 1.5i along a, 11 + 4.6i along b and 14 + 3.7i along c. Depending on the polarisation, it reflects 19% along a, 31% along b and 35% along c, a contrast of 16 points.", "Between 0.5 and 5 eV, a small sphere of it in water absorbs with its most prominent peak at 0.98 eV, where its cross-section for each volume is 12 μm² per μm³ and ε is −3.1 + 3.0i for the polarisation that absorbs most. By 5 eV that cross-section has risen further, to 42. The sphere's plasmon needs ε₁ near −3.5 and a small ε₂.", "From 0.3 eV, the lowest energy that is looked at, to 0.98 eV the crystal is hyperbolic: ε₁ is negative for one polarisation and positive for another, and in both larger in size than ε₂. The loss matters least at 0.34 eV, where ε is −70 + 27i along a, 13 + 4.5i along b and 7.3 + 1.8i along c. Its upper end is set by the negative ε₁, and just beyond it ε is −2.8 + 2.9i along a.", "Its free electrons move almost only along one direction. Such a metal often opens a gap by a Peierls distortion, which needs a larger cell or less symmetry than the relaxation allows."]}, "run_times": {"this_property": ["r²SCAN+rVV10 single point with independent-particle optics (36 atoms, 96 k-points, 471 bands, k·p interpolation between the k-points): 5.1 min on 16 vCPUs (Intel Xeon)."]}}